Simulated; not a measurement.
{"formula": "MnFeCoSi", "space_group": "F-43m", "property": "magnetic ground state among collinear orders", "method": {"name": "r²SCAN", "program": "dft", "known_error": "On metals of V to Ni other than oxides and halides in our tests, it told rightly whether a magnet has a net moment or is an antiferromagnet in 82 of 96, made strong magnets' net moments 14% too large on average, and gave moments to 13 of 22 that have no magnetic order. Its competing phases and elements may have used any of our builds. Put on one zero, their energies agreed within 0.13 meV per atom in nine of ten, but about one magnetic run in fifty ended in another state."}, "notes": ["The moments are spins alone, and a site's is that within a sphere whose radius is about 0.4 of its atom's shortest bond.", "Moments that are too large can reverse the polarisation's sign, as they do in iron.", "A crystal with this formula and space group has been made, but this one began from another, predicted structure, and needn't have the same arrangement of atoms.", "r²SCAN puts the magnetic metals Cr, Fe and Co too low in energy beside many of their compounds, so one that has been made can seem unstable, most of all where that element is among its competing phases.", "In our tests r²SCAN made most magnetic metals' net moments too large, a few by over half. A weak moment can be several times too large, and even a large one may not be real."], "caution": "Some of these results are doubtful; see the notes after them.", "values": {"magnetic_order": "ferromagnetic", "kind_of_order_is_decided_in_this_method": true, "net_moment_μB_per_formula_unit": 6.34, "magnetisation_T": 1.64, "site_moments_μB": {"Mn": 2.45, "Fe": 2.63, "Co": 1.47, "Si": -0.06}, "spin_polarisation_at_fermi_level_percent": -26, "list_of_orders": [{"order": "parallel spins (1.7 μB on Mn)", "energy_meV_per_magnetic_atom": 0}, {"order": "parallel spins (0.4 μB on Mn)", "energy_meV_per_magnetic_atom": 10.3}, {"order": "spins opposed in 1/4 of the Fe–Mn pairs at 2.42 Å and half of the Co–Mn pairs at 2.80 Å (1.4 μB on Mn and 1.1 μB on Co)", "energy_meV_per_magnetic_atom": 30}]}, "measured": ["Measured: ordered moment 2.22 μB (polycrystal, for Mn, 295 K, XMCD sum rules).", "Measured: ordered moment 0.72 μB (polycrystal, for Fe, 295 K, XMCD sum rules).", "Measured: ordered moment 0.88 μB (polycrystal, for Co, 295 K, XMCD sum rules).", "Measured: saturation moment per atom 0.925 μB (quaternary Heusler, Y-type (LiMgPdSn)).", "Measured: saturation moment per atom 1.025 μB (5 K, SQUID magnetometry).", "Measured: saturation moment per atom 1.012 μB (5 K, SQUID magnetometry).", "Measured: saturation moment per atom 0.8825 μB (single crystal, 50 K, magnetometry)."], "structure": {"cell": {"a": 5.645}, "sites": [["Mn", "4a", 0, 0, 0], ["Fe", "4c", 0.25, 0.25, 0.25], ["Co", "4b", 0.5, 0.5, 0.5], ["Si", "4d", 0.75, 0.75, 0.75]], "relaxed_in": "r²SCAN", "starting_structure": "a calculated one from the Open Quantum Materials Database"}, "ground_state": {"method": "r²SCAN", "program": "dft", "energy_above_hull_meV_per_atom": 160}, "notes_on_the_results": {"notes": ["By their coarse meshes of k-points, the list's energies can be several meV off.", "The polarisation is averaged over about 0.1 eV, and is negative since it favours the minority spin.", "Another structure of this formula, one from OQMD in space group F-43m too but with its atoms arranged differently, lies 90 meV per atom below the crystal.", "This is the lowest state found from 17 collinear starts. The list's distances and energies, per Mn or Fe or Co atom, are from rougher runs with fewer k-points, on the structure relaxed from parallel spins. With the two compared states relaxed and with the full k-points, the best other state lies 27 meV per Mn or Fe or Co atom higher. The list leaves out further states, from +45 up."]}}